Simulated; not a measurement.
{"formula": "Ca2Ni2Si", "space_group": "Immm", "property": "optical response and colour of a metal", "method": {"name": "r²SCAN", "program": "dft", "known_error": "In our tests on 21 metals, its reflectance near 633 nm missed the measured one by 4 percentage points in the median, but by 19 to 28 in copper, TiN and AuAl₂, and in an earlier test by 38 in VN."}, "notes": ["The spectrum is that of independent particles, without local fields or spin–orbit coupling. The free electrons' damping isn't calculated, but taken as 0.1 eV. The transitions between bands are smeared by 0.1 eV, and their lifetimes, which would smooth peaks and dips, are left out.", "A reflectance is a flat surface's at normal incidence, and the colour is that of its mirror reflection in daylight. They and ε are means over polarisations. The film is free-standing and has that mean ε, and the sunlight is AM1.5G. The sphere is far smaller than the wavelength, and a value for a range is a mean over photon energy.", "The lowest plasmon is taken as the first energy at which ε₁ rises through zero with an ε₂ under 2, or under 5 if that zero is sharp. The strongest peak of energy loss can lie far higher. Over 8 eV ε₁ often grazes zero, so the plasmon can be many eV wide, and another zero could have counted. Its energy hasn't been tested against measurement."], "caution": "Some of these results are doubtful; see the notes after them.", "structure": {"cell": {"a": 3.917, "b": 5.307, "c": 8.968}, "sites": [["Ca", "4i", 0, 0, 0.3105], ["Ni", "4g", 0, 0.2321, 0], ["Si", "2b", 0, 0.5, 0.5]], "relaxed_in": "r²SCAN", "starting_structure": "a calculated one from the Alexandria database"}, "values": {"unscreened_plasma_energy_of_free_electrons_eV": 4.64, "least_unscreened_plasma_energy_over_polarisations_eV": 1.49, "polarisation_of_plasmon_and_onset": "along a", "lowest_plasmon_eV": 12.69, "interband_onset_eV": null, "reflectance_percent": {"450 nm": 50, "550 nm": 54, "633 nm": 57, "650 nm": 57}, "permittivity_at_633_nm": {"ε1": -2.9, "ε2": 13}, "interband_ε2": {"0.5 eV": 16, "0.75 eV": 15, "1 eV": 19, "1.25 eV": 21, "1.5 eV": 19, "2 eV": 13, "3 eV": 8.5, "5 eV": 4.4}, "plasmonic_quality_−ε1/ε2_at_633_nm": 0.22, "colour_CIELAB": {"L*": 79, "a*": -1, "b*": 5, "C*": 5}, "sunlight_absorbed_by_an_opaque_piece_percent": 41, "daylight_through_a_10_nm_film_percent": 34, "width_of_hyperbolic_range_eV": 0.55, "absorption_of_a_small_sphere_in_water_um2_per_um3": {"400 to 700 nm": 24, "700 to 1350 nm": 4.4}, "mean_interband_ε2_from_800_to_2500_nm": 18}, "ground_state": {"method": "r²SCAN", "program": "dft", "energy_above_hull_meV_per_atom": 21, "magnetic_order": "none"}, "notes_on_the_results": {"notes": ["The free electrons' plasma energy is 4.64 eV (7.6 along a, 2.1 along b and 1.5 along c). The plasmon is given for light polarised along a, where the crystal conducts best. That polarisation's ε₁ first rises through zero at 6.16 eV, but with an ε₂ of 2.9 that is too damped to count as a plasmon. With such a loss a zero counts only if its width is under a fifth of its energy, and this one's width is 3.16 eV. The lowest zero that is sharp, or has little loss, is the plasmon at 12.69 eV.", "Up to 8 eV, the mean ε₂ of the transitions between bands has a local peak of 22 at 1.3 eV. For light polarised along a, the ε₂ of the transitions between bands is already over 1 at 0.3 eV, the lowest energy that is looked at, so no onset is given. A clear window, in which it stays under 1 just above the plasmon, is looked for only where the plasmon lies under 5 eV.", "At 633 nm, by axis, ε is −10 + 7.3i along a, −7.1 + 23i along b and 8.4 + 9.4i along c. Depending on the polarisation, it reflects 72% along a, 62% along b and 36% along c, a contrast of 37 points by the unrounded values.", "The absorption of a small sphere of it in water has no strong, clear peak between 0.5 and 5 eV, but rises to 80 μm² per μm³ by 5 eV. The sphere's plasmon needs ε₁ near −3.5 and a small ε₂.", "From 0.40 eV to 0.95 eV the crystal is hyperbolic: ε₁ is negative for one polarisation and positive for another, and in both larger in size than ε₂. The loss matters least at 0.70 eV, where ε is −117 + 37i along a, 25 + 16i along b and 24 + 7.3i along c. Its lower end is set by the positive ε₁, and just beyond it ε is 8.0 + 8.0i along c. Its upper end is set by the positive ε₁, and just beyond it ε is 25 + 25i along b.", "Its free electrons move almost only along one direction. Such a metal often opens a gap by a Peierls distortion, which needs a larger cell or less symmetry than the relaxation allows."]}, "run_times": {"this_property": ["r²SCAN single point with independent-particle optics (5 atoms, 768 k-points, 384-point k-mesh for the optics, 79 bands, k·p interpolation between the k-points): 1.8 min on 4 vCPUs (Intel Xeon)."]}}